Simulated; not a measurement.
{"formula": "SiC", "space_group": "P6_3mc", "property": "point defect", "of": {"defect": "Cu on C's site", "site": ["C", "2a", 0, 0, 0.1874]}, "method": {"name": "DD-RSH-CAM supercell at one k-point, with the atoms relaxed from where r²SCAN left them after a search in PBEsol, and corrected for its size, with r²SCAN's changes of energy in a larger supercell of 184 atoms", "program": "VASP 6.6.1, with our DFT code for the band gap and the permittivities, and pydefect 0.10.1 for the correction", "known_error": "Only four levels of V to Ni in semiconductors were checked, which were 0.5 eV from measured ones on average and up to 1.2; those tests had no larger supercell and no relaxation in the hybrid. This method failed a later check on 3d metals on a host atom's site, though it would have passed without the cases in Ge. It missed 4 of 13 measured levels, and we allowed at most a fifth. With each missed one put at a band edge, it was off by 27% of the gap on average, and a guess of mid-gap by 28%. That leaves out 32 more, which it hadn't settled or hadn't been run for. Of the 8 in hosts other than Ge it missed 1, and was off by 19%, against that guess's 23%."}, "notes": ["No charge more positive than +3 was calculated, though it may reach one, so a level may be missing. Each charge's spin was chosen at a k-point that splits degenerate levels, and in PBEsol unless another came close there, so a higher one may be the true one. Only the nearest neighbours are listed, so longer bonds may be left out. An element's sites are numbered in the order in which the structure lists them.", "The remaining notes are on the crystal's structure and ground state.", "A crystal with this formula and space group has been made, but this one began from another, predicted structure, and needn't have the same arrangement of atoms.", "The gap in r²SCAN is typically 20 to 30% too narrow, by our tests."], "caution": "Some of these results are doubtful; see the notes after them.", "structure": {"cell": {"a": 3.078, "c": 10.076}, "sites": [["Si", "2a", 0, 0, 0], ["Si", "2b", "1/3", "2/3", 0.2501], ["C", "2a", 0, 0, 0.1874], ["C", "2b", "1/3", "2/3", 0.4381]], "relaxed_in": "r²SCAN", "starting_structure": "a calculated one from the Alexandria database"}, "values": {"host_band_gap_eV": 3.36, "stable_charges": [3, 2, 1, 0, -1, -2], "further_charges_may_be_stable": true, "transition_levels": [{"charges": "+3/+2", "above_valence_band_eV": 1.46, "below_conduction_band_eV": 1.89}, {"charges": "+2/+1", "above_valence_band_eV": 1.51, "below_conduction_band_eV": 1.85}, {"charges": "+1/0", "above_valence_band_eV": 2.0, "below_conduction_band_eV": 1.36}, {"charges": "0/-1", "above_valence_band_eV": 2.81, "below_conduction_band_eV": 0.55}, {"charges": "-1/-2", "above_valence_band_eV": 3.24, "below_conduction_band_eV": 0.12}], "capture_of_a_carrier": {"charge_before": 2, "captures": "electron", "zero_phonon_line_eV": 1.85, "relaxation_energy_eV": 0.52, "mean_phonon_energy_meV": 63, "huang_rhys_factor": 8.2, "classical_barrier_to_nonradiative_capture_eV": 0.86, "emission_peak_if_radiative_eV": 1.33, "emission_width_at_300_K_eV": 0.46}}, "ground_state": {"method": "r²SCAN", "program": "our DFT code", "energy_above_hull_meV_per_atom": 0, "magnetic_order": "none"}, "notes_on_the_results": {"notes": ["Charges from +3 to −3 were calculated, in a supercell of 96 atoms whose images lie 10.1 Å apart. There, at one mean-value k-point, away from Γ, VASP relaxed 69 defect structures with PBEsol, and then, with r²SCAN, the best at each charge that the defect held. A relaxation stops, often at its first step in the second functional, once it is predicted to gain under 4 meV more in the first or 8 meV in the second, and that gain is counted. One that runs out of steps may have up to 50 meV left. The size correction (after Kumagai and Oba) uses a static permittivity of 9.8 to 10.4 by axis. Each of two sites of C had its own search through the charges. The numbers here are for the site C1, on which the defect costs least in r²SCAN, to within 0.05 eV, at a charge of 0.", "VASP then relaxed the perfect cell and seven of the defect's structures in DD-RSH-CAM, on the same lattice. The perfect cell's atoms hardly moved. The valence-band top is the perfect cell's highest level, moved by r²SCAN's step from its k-point to the true top, and the gap of 3.4 eV is DD-RSH-CAM's by our DFT code. DD-RSH-CAM's share of exact exchange falls from 100% at short range to 15% at long range, which is the inverse of the crystal's electronic permittivity, and is half way between at 0.3 Å.", "With r²SCAN, VASP also relaxed the states that are stable or nearly so in a larger supercell, of 184 atoms whose images lie 13.0 Å apart, and corrected them likewise. That changed their energies by −0.22 eV at +3, −0.03 eV at +2, 0.00 eV at +1, −0.04 eV at 0, +0.04 eV at −1 and −0.08 eV at −2. DD-RSH-CAM wasn't run in that cell, and its energies at those charges are given the same changes. A still larger cell might move a level by up to as much again, either way.", "As the Fermi level rises through the gap, the defect's charge goes from +3 to +2, then +1, then 0, then −1, then −2. (+3/+2) lies 1.46 eV above the valence-band top and 1.89 eV below the conduction-band bottom. (+2/+1) lies 1.51 eV above the valence-band top and 1.85 eV below the conduction-band bottom. (+1/0) lies 2.00 eV above the valence-band top and 1.36 eV below the conduction-band bottom. (0/−1) lies 2.81 eV above the valence-band top and 0.55 eV below the conduction-band bottom. (−1/−2) lies 3.24 eV above the valence-band top and 0.12 eV below the conduction-band bottom.", "Counting from the valence-band top, the study from r²SCAN's energies, in HSE06's gap of 3.1 eV, has (+3/+2) at 1.23 eV; (+2/+1) at 1.35 eV; (+1/0) at 1.87 eV; (0/−1) at 2.70 eV; (−1/−2) at 3.09 eV. That puts (+3/+2) 1.91 eV, (+2/+1) 1.79 eV, (+1/0) 1.27 eV, (0/−1) 0.45 eV and (−1/−2) 0.05 eV below HSE06's conduction-band bottom.", "At a charge of −2, with one unpaired electron and 66% of the atoms' spin on one Cu and two Si, it has 4 Si at 2.07 Å, where C had 4 Si at 1.89 Å. At a charge of −1, it has 4 Si at 2.07 to 2.15 Å, where C had 4 Si at 1.89 Å, and lies 0.3 Å off the site. At a charge of 0, with three unpaired electrons and 31% of the atoms' spin on one Cu, it has 4 Si at 2.13 Å, where C had 4 Si at 1.89 Å. At a charge of +1, with two unpaired electrons and 56% of the atoms' spin on one Cu and two Si, it has 4 Si at 2.15 to 2.23 Å, where C had 4 Si at 1.89 Å. At a charge of +2, with one unpaired electron and 56% of the atoms' spin on one Si and one Cu, it has 4 Si at 2.17 to 2.28 Å, where C had 4 Si at 1.89 Å, and lies 0.3 Å off the site.", "The defect's own relaxation in DD-RSH-CAM gained 0.03 eV at +3, 0.02 eV at +2, 0.03 eV at +1, 0.02 eV at 0, 0.03 eV at −1, 0.02 eV at −2 and 0.02 eV at −3.", "At a charge of +2 the defect can capture an electron from the conduction-band bottom, which frees 1.85 eV. The atoms then move, by 2.1 amu^½ Å in mass-weighted distance, and give 0.52 eV to phonons, so the emission peaks at 1.33 eV. Of that relaxation, 0.09 eV is the correction for the cell's size, mostly for the ions' polarisation beyond it. The motion and its forces are only those within the cell. By the forces that set off that motion, the phonons' mean energy is 63 meV, and so the Huang–Rhys factor is 8.2. That makes the band 0.42 eV wide at half its height in the cold, and 0.46 eV at 300 K. The two states' parabolas cross 0.86 eV up, which is the classical barrier to capture without light. Any error in DD-RSH-CAM's gap passes into these energies. Stiff modes rule the phonons' mean energy, so the Huang–Rhys factor is a lower bound. This isn't the light of a transition within Cu's own d or f shells, which wasn't calculated. This hybrid's light wasn't checked against measurement.", "Where Cu has a partly filled d or f shell, its levels are less sure, since its starting structures and spins come from semilocal functionals, and a hybrid too can misplace such a shell. That near the conduction-band bottom, and at so high a charge, (−1/−2) may not lie in the gap at all, given the error of the correction for the cell's size.", "The levels on the other site are only for information, and are from r²SCAN's energies in the first supercell, counted from HSE06's valence-band top. On C2 it costs 0.04 eV more in mid-gap, and has (+3/+2) at 0.91 eV; (+2/+1) at 1.26 eV; (+1/0) at 1.92 eV; (0/−1) at 2.56 eV.", "In r²SCAN another spin lay about as low at a charge of +1, 0 and −1. The hybrid may not have been run with that spin, so such a charge may be more stable than it seems here.", "The charge +2 is stable by only 0.03 eV, which is within this method's error, so it may not be stable at all.", "The functionals r²SCAN, HSE06 and DD-RSH-CAM agree that this defect can turn positive (a donor level) or negative (an acceptor level), and that it is stable at a charge of +3, +2, +1, 0, −1 and −2. A level counts here however deep it is, and needn't dope the crystal. Further charges may be stable in each. Of the levels that can be compared, (+3/+2) differs most: r²SCAN, HSE06 and DD-RSH-CAM put it 39%, 41% and 43% of the way up their gaps, and differ by 4% of the gap. These results aren't independent: each hybrid starts from r²SCAN's structures and spins and tries no other charge, and r²SCAN takes HSE06's band edges.", "Across a series of dopants on C's site in this crystal, r²SCAN, HSE06 and DD-RSH-CAM mostly agree on the trend of the levels that all three give as values. Among 26 dopants, 612 pairs of those levels have the same charges and lie at least 5% of the gap apart in some functional, and all three put 551 of these pairs in the same order. That leaves out any level that one of them doesn't settle, on which they may agree less. On whether a dopant can turn positive, negative, both or neither anywhere in the gap, they agree for 20 of the 24 whose stable charges all three give."]}, "run_times": {"this_property": ["Our DFT code, r²SCAN DFPT permittivity and Born charges with their ground state (8 atoms, 192 k-points, further k-points of its own for the field's response): 10 s on 4 vCPUs (AMD EPYC).", "Our DFT code, RPA@r²SCAN dielectric matrix at one q-point with its ground state (8 atoms, 9 k-points, 742 empty bands, 150 eV screening cutoff): 9 s on 4 vCPUs (AMD EPYC).", "Our DFT code, DD-RSH-CAM single point (8 atoms, 192 k-points): 10 s on 16 vCPUs (AMD EPYC).", "Our DFT code, DD-RSH-CAM's screened stand-in single point with band energies (8 atoms, 192 k-points, bands at 2 k-points): 21 s on 16 vCPUs (AMD EPYC).", "Our DFT code, r²SCAN single point (8 atoms, 192 k-points): 10 s on 4 vCPUs (Intel Xeon).", "Our DFT code, HSE06 single point with band energies (8 atoms, 192 k-points, bands at 2 k-points): 10 s on 16 vCPUs (Intel Xeon).", "Our DFT code, r²SCAN single point with band energies (8 atoms, 300 k-points, bands at 4 k-points): 7 s on 4 vCPUs (Intel Xeon).", "Our DFT code, r²SCAN DFPT Γ-point phonons, permittivity and Born charges with their ground state (8 atoms, 192 k-points, further k-points of its own for the field's response): 13 s on 16 vCPUs (Intel Xeon).", "pydefect, finite-size charge corrections, 90 runs: 1 to 4 s each on 4 vCPUs (AMD EPYC), summing to 3.9 min.", "Its runs, timed or not, include those on the perfect crystal, and the semilocal search for the defect's structures."]}}